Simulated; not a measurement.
{"formula": "ScMgSn2", "space_group": "I4/mmm", "property": "Mössbauer parameters", "of": {"nucleus": "119Sn"}, "method": {"name": "r²SCAN", "program": "dft", "known_error": "In our tests its isomer shifts missed 27 measured ones by 0.12 mm/s on average, and its splittings were typically a quarter off, and too large for tin(II)."}, "notes": ["The parameters are for atoms at rest. Velocities are for the γ ray of 23.87 keV. The splitting has the sign of eQVzz, for the excited level's tabulated quadrupole moment Q of −132 mb (Stone, IAEA, INDC(NDS)-0833, 2021).", "The isomer shift is against CaSnO₃ or SnO₂, from the density at the nucleus by a straight line that is fitted to the measured shifts of 27 sites. How well it ranks similar crystals hasn't been tested.", "Spin–orbit coupling is left out, which can move the gradients at and beside Sn. In our tests it moved some heavy elements' by next to nothing, and Bi's in Bi₂Se₃ by over half."], "caution": "The crystal's structure or ground state is in some doubt; see the notes after the results.", "values": {"sites": {"Sn": {"isomer_shift_mm_per_s": 2.09, "quadrupole_splitting_mm_per_s": 1.36, "Vzz_1e21_V_per_m2": -16.4, "asymmetry": 0, "Vzz_axis": "along c"}}}, "structure": {"cell": {"a": 4.486, "c": 8.986}, "sites": [["Sc", "2a", 0, 0, 0], ["Mg", "2b", 0, 0, 0.5], ["Sn", "4d", 0, 0.5, 0.25]], "relaxed_in": "r²SCAN", "starting_structure": "a calculated one from the Alexandria database"}, "ground_state": {"method": "r²SCAN", "program": "dft", "energy_above_hull_meV_per_atom": 104, "magnetic_order": "none"}, "notes_on_the_results": {"notes": ["By Löwdin's projections, Sn's valence shell holds 1.54 s and 3.16 p electrons, of which the p orbital along the axis of Vzz holds 1.30 electrons, and the two across it 0.93 each on average. These counts move charge from anions to cations, so they compare only between sites with like neighbours, and to about 0.03 electron. In our tests such counts followed large changes of a gradient, but not always those of about 10%. In a few test crystals an s electron was worth about +3.6 mm/s of shift, and a p electron −0.4.", "The remaining notes are on the crystal's structure and ground state.", "Another structure of this formula, one from Alexandria in space group P4/mmm, lies 41 meV per atom below the crystal."]}, "run_times": {"this_property": ["r²SCAN single point with electric field gradients (4 atoms, 11,664 k-points): 16 s on 16 vCPUs (Intel Xeon).", "r²SCAN single point with electric field gradients (4 atoms, 4,500 k-points): 22 s on 4 vCPUs (Intel Xeon).", "r²SCAN single point (4 atoms, 2,304 k-points): 13 s on 4 vCPUs (Intel Xeon).", "Together these used 6.6 vCPU-minutes."]}}